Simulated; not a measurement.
{"formula": "SrZn4Ga3", "space_group": "P4/mmm", "property": "electric field gradients and quadrupole couplings", "method": {"name": "r²SCAN", "program": "dft", "known_error": "In our tests on 74 crystals, 83 quadrupole couplings of various elements lay typically 10% from the measured ones, and within 25% four times in five, though small ones can be far off."}, "notes": ["The gradients are for atoms at rest. Vzz is the tensor's principal value of largest size. A coupling is the size of eQVzz/h, for the isotope's tabulated quadrupole moment Q (Stone, IAEA, INDC(NDS)-0833, 2021). A site's number counts its element's sites in the structure's order."], "caution": "Some of these results are doubtful; see the notes after them.", "values": {"sites": {"Sr": {"Vzz_1e21_V_per_m2": 2.58, "asymmetry": 0.0, "isotope": "87Sr", "quadrupole_coupling_size_MHz": 19.0, "highest_NQR_line_MHz": 3.17}, "Zn": {"Vzz_1e21_V_per_m2": -1.62, "asymmetry": 0.45, "isotope": "67Zn", "quadrupole_coupling_size_MHz": 4.77, "highest_NQR_line_MHz": 1.38}, "Ga1": {"Vzz_1e21_V_per_m2": 3.42, "asymmetry": 0.0, "Vzz_axis": "along c", "isotope": "69Ga", "quadrupole_coupling_size_MHz": 14.2, "highest_NQR_line_MHz": 7.08}, "Ga2": {"Vzz_1e21_V_per_m2": -1.35, "asymmetry": 0.0, "Vzz_axis": "along c (towards a neighbouring Ga)", "isotope": "69Ga", "quadrupole_coupling_size_MHz": 5.6, "highest_NQR_line_MHz": 2.8}}}, "structure": {"cell": {"a": 4.33, "c": 8.091}, "sites": [["Sr", "1a", 0, 0, 0], ["Zn", "4i", 0, 0.5, 0.3262], ["Ga", "1b", 0, 0, 0.5], ["Ga", "2h", 0.5, 0.5, 0.1551]], "relaxed_in": "r²SCAN", "starting_structure": "a calculated one from the Alexandria database"}, "ground_state": {"method": "r²SCAN", "program": "dft", "energy_above_hull_meV_per_atom": 68, "magnetic_order": "none"}, "notes_on_the_results": {"notes": ["At Ga2, a coarser mesh of k-points changes the gradient by 9%.", "By Löwdin's projections, Ga1's p orbital along the axis of Vzz holds 1.05 electrons, and the two across it 1.17 each on average; Ga2's p orbital along the axis of Vzz holds 0.93 electrons, and the two across it 0.97 each on average. These counts move charge from anions to cations, so they compare only between sites with like neighbours, and to about 0.03 electron. In our tests an imbalance of under 0.2 electron followed the gradient poorly.", "At Sr and Zn, a coarser mesh of k-points may change the gradient by up to a quarter, or by 0.04 × 10²¹ V/m² where it is small."]}, "run_times": {"this_property": ["r²SCAN single point with electric field gradients (8 atoms, 2,560 k-points): 15 s on 16 vCPUs (AMD EPYC).", "r²SCAN single point with electric field gradients (8 atoms, 1,210 k-points): 26 s on 4 vCPUs (AMD EPYC).", "r²SCAN single point (8 atoms, 576 k-points): 24 s on 4 vCPUs (AMD EPYC).", "Together these used 7.3 vCPU-minutes."]}}